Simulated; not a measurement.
{"formula": "CaLaMnMoO6", "space_group": "Pc", "property": "orbital make-up of the electronic states", "method": {"name": "r²SCAN+U (U = 1.7 eV on Mn and 2.7 eV on Mo), with Löwdin's projections of the states", "program": "our DFT code", "known_error": "In our tests on eleven compounds of Cr to Ni, VASP's U, which acts on other orbitals than our DFT code's, gave the d states 1 to 9 points more of the valence edge, in one made the lowest empty state another band's, and moved the d states' centre up by up to 0.4 eV and the anion's p down by up to 0.6 in the five where those were compared, while another choice of orbitals often changes a share by 10 to 60% of itself."}, "notes": ["Our DFT code projects the states on free atoms' orbitals, made orthogonal by Löwdin's method, and our own script averages over energy, so counts and shares are approximate.", "A shell's centre is the mean energy of the middle 80% of its filled states, over all its element's atoms, and its marks are the means around their 10% and 90% points. Its count includes its share of the bonds, so a formally empty shell has one too.", "What a shell has below the lowest energy that is counted, as in the 2s bands of N, O and F, is left out, so its count can be short.", "Energies are from the valence-band top, and states are counted down to −12 eV. A shell may have gaps between its marks, so its centre is a mean and needn't be a level. Weight in a distant band can pull a mark far out, and the centre too.", "The U lowers the filled states of the shell that it acts on and raises the empty ones, so these figures depend on its size.", "The shares of the highest filled and the lowest empty state are means over any states that are degenerate with them. Those within 0.3 eV can differ, since a flatter band nearby can outweigh that state.", "The rest of the states lies in shells that aren't named, such as most elements' outer s, or in no orbital, as between the atoms. Most metals' empty p shells aren't projected on, so their neighbours' counts and shares take in part of that weight.", "The empty d shell of Ca is projected on for the shares, and not for the counts.", "The d shells of Ca and La are wide enough to take in part of the neighbours' states, so their weight in the filled states can be too high.", "The f shell of La is empty in the free atom, so its count is mixed in from other states, and its weight in the filled states depends much on the projection.", "The remaining notes are on the crystal's structure and ground state.", "The gap in r²SCAN+U may be too narrow, but a U on Mo or W can also open a gap in a crystal that is really a metal.", "r²SCAN+U can choose the wrong magnetic order, or give one to a crystal that really has none."], "caution": "The crystal's structure or ground state is in some doubt; see the notes after the results.", "values": {"filled_shells": {"La 5d": {"electrons_per_atom": 1.2, "centre_eV": -4.34, "lower_mark_eV": -6.1, "upper_mark_eV": -2.4}, "La 4f": {"electrons_per_atom": 0.2, "centre_eV": -3.26, "lower_mark_eV": -5.3, "upper_mark_eV": -1.5}, "Mn 3d": {"electrons_per_atom": 5.1, "centre_eV": -2.77, "lower_mark_eV": -5.3, "upper_mark_eV": -0.5}, "Mo 4d": {"electrons_per_atom": 3.5, "centre_eV": -4.91, "lower_mark_eV": -6.4, "upper_mark_eV": -0.5}, "O 2p": {"electrons_per_atom": 5.0, "centre_eV": -3.8, "lower_mark_eV": -5.9, "upper_mark_eV": -2.0}}, "shares_within_0.3_eV_of_the_valence_band_top_percent": {"O 2p": 41, "Mn 3d": 28, "Mo 4d": 23, "La 5d": 2, "Ca 3d": 1, "La 4f": 1, "the rest": 4}, "shares_within_0.3_eV_of_the_conduction_band_bottom_percent": {"Mo 4d": 62, "O 2p": 26, "La 5d": 3, "Mn 3d": 2, "La 4f": 1, "Ca 3d": 1, "the rest": 4}, "shares_of_the_highest_filled_state_percent": {"O 2p": 43, "Mn 3d": 41, "Mo 4d": 10, "La 5d": 1, "La 4f": 1, "Ca 3d": 1, "the rest": 4}, "shares_of_the_lowest_empty_state_percent": {"Mo 4d": 61, "O 2p": 25, "La 5d": 4, "Ca 3d": 3, "La 4f": 1, "Mn 3d": 1, "the rest": 4}}, "structure": {"cell": {"a": 5.546, "b": 5.689, "c": 9.665, "beta": 124.23}, "sites": [["Ca", "2a", 0, 0.1949, 0], ["La", "2a", 0.4699, 0.2994, 0.4898], ["Mn", "2a", 0.2326, 0.2482, 0.7446], ["Mo", "2a", 0.732, 0.2486, 0.244], ["O", "2a", 0.0725, 0.0547, 0.2931], ["O", "2a", 0.3871, 0.4419, 0.1941], ["O", "2a", 0.5003, 0.0273, 0.6963], ["O", "2a", 0.5922, 0.2834, 0.003], ["O", "2a", 0.8852, 0.2127, 0.4884], ["O", "2a", 0.9619, 0.4703, 0.7984]], "relaxed_in": "r²SCAN+U (U = 1.7 eV on Mn and 2.7 eV on Mo)", "starting_structure": "a calculated one from the Alexandria database"}, "ground_state": {"method": "r²SCAN+U", "program": "our DFT code", "energy_above_hull_meV_per_atom": 13, "magnetic_order": "antiferromagnetic"}, "notes_on_the_results": {"notes": ["The remaining notes are on the crystal's structure and ground state.", "The electrons with a U may settle in several states, and this is the lowest that a search found in this cell."]}, "run_times": {"this_property": ["Our DFT code, r²SCAN+U single point with density of states, 2 runs (40 atoms, 4×4×4 k-mesh, 448-point k-mesh for the density of states, spin-polarised): 6.3 to 6.4 min each on 16 vCPUs (AMD EPYC).", "Of these, the runs added for the analysis of the shells (methods run: r²SCAN+U) used 1.7 vCPU-hours.", "Of these, the runs added for the analysis of the band edges (methods run: r²SCAN+U) used 1.7 vCPU-hours.", "A calculation may also rest on runs that weren't added for it."]}}